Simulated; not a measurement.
{"formula": "Sr2Cu2AsP", "space_group": "P-6m2", "property": "Bader charges", "method": {"name": "r²SCAN, with Bader's analysis of the density", "program": "our DFT code", "known_error": "In our tests on over 100 crystals, our DFT code's and VASP's mean charges of an element differed by 0.01 e in the median, and by about 0.3 e at most, in perchlorates, where our DFT code's match a calculation with all the electrons."}, "notes": ["Sites are numbered by element in the order of the structure's list, and are given only where an element's atoms differ by 0.05 e or more.", "A Bader charge is not an oxidation state: in a salt it's usually smaller, and in an alloy it also counts how the atoms share the space.", "Our own script averages the atoms' charges, and gives any maximum of the density on a bond between two like atoms of a non-metal or metalloid to those atoms.", "Electrons between the atoms, as in an electride, count as an atom's unless the density has a maximum there."], "caution": "The crystal's structure or ground state is in some doubt; see the notes after the results.", "structure": {"cell": {"a": 4.178, "c": 8.54}, "sites": [["Sr", "2g", 0, 0, 0.2462], ["Cu", "1c", "1/3", "2/3", 0], ["Cu", "1f", "2/3", "1/3", 0.5], ["As", "1d", "1/3", "2/3", 0.5], ["P", "1e", "2/3", "1/3", 0]], "relaxed_in": "r²SCAN", "starting_structure": "a calculated one from the Open Quantum Materials Database"}, "values": {"mean_charges_e": {"Sr": 1.42, "Cu": -0.1, "As": -1.27, "P": -1.38}, "charges_of_unlike_sites_e": {"Cu1": -0.06, "Cu2": -0.13}, "mean_basin_volumes_Å3": {"Sr": 18.5, "Cu": 17.6, "As": 29.0, "P": 27.9}}, "ground_state": {"method": "r²SCAN", "program": "our DFT code", "energy_above_hull_meV_per_atom": 7, "magnetic_order": "none"}, "repeats": [{"of": "Bader's analysis", "report": ["The program critic2 divided VASP's r²SCAN density of our DFT code's structure among the atoms by Bader's method.", "Bader charges, in e, as each element's mean: Sr +1.41, Cu −0.10, As −1.26 and P −1.36.", "Where an element's atoms differ, their charges by site are: Cu1 −0.06 and Cu2 −0.14."]}], "notes_on_the_results": {"notes": ["The remaining notes are on the crystal's structure and ground state.", "The ground state's bands, in r²SCAN, touch or overlap only slightly, and that functional can close a real gap."]}, "run_times": {"this_property": ["Our DFT code, r²SCAN single point with Bader charges (6 atoms, 864 k-points): 21 s on 4 vCPUs (AMD EPYC)."]}}